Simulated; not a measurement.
{"series": "Core levels after adsorption of the compounds MMe3 on bare Si(100), with buckled dimers (p(2×2))", "what_changes": "the central atom M", "about": "These values are gathered from the members' own records, and the series may have further members that aren't given here. A pair of members is compared in the methods that have both. The methods disagree on it if two put it in opposite orders, each by more than any stated margin, and it's otherwise too close to tell if one is within that margin. Signs are counted likewise. A percentage is null where the mean size is within the margin. Agreement between methods doesn't show that they're right.", "quantities": [{"quantity": "shift of the named atom's line from the free molecule's, in eV", "methods_and_checks": ["Plane-wave PAW DFT in VASP 6.6.1, as the difference of total energies with and without a core hole, corrected on a surface for the hole's periodic images. Each functional takes the same structure, which r²SCAN+rVV10 in our DFT code relaxed, mostly from a learned potential's proposal. Each element's binding energies are tied to one measured line, so the functionals' agreement on their size shows little, and it's their changes between members that test them. The runs have a frozen core, and on our test molecules r²SCAN's 2p shifts of Al, Si, P and S were on average 6 to 7% larger than all-electron PySCF's, by up to 0.6 eV, and some metals' were off by as large a share or more. A small shift whose initial- and final-state parts nearly cancel can be off by a larger one. A member with unlike atoms of an element gives the sort that its note names. Unless the quantity names an element, that atom can be of another element from one member to the next, as the one that binds comes first. Outside metals each face has its own zero, its vacuum level, so a change of binding energy between faces includes that of their potentials, and spectra wouldn't show it as it stands. Members can differ in their site and coverage, and their own records have the known errors."], "members": [{"member": "BMe3", "note": "1s of B in BMe3, bonded to 3 C, and to Si of the surface; counted from free BMe3's B bonded to 3 C; its sort is unchecked against measurements", "r²SCAN": -3.86, "HSE06": -3.98, "PBEsol": -3.79}, {"member": "GaMe3", "note": "2p3/2 of Ga in GaMe3, bonded to 3 C, and to Si of the surface; counted from free GaMe3's Ga bonded to 3 C; its sort is unchecked against measurements", "r²SCAN": -3.02, "HSE06": -3.07, "PBEsol": -2.98}, {"member": "InMe3", "note": "3d5/2 of In in InMe3, bonded to 3 C, and to Si of the surface; counted from free InMe3's In bonded to 3 C; its sort is unchecked against measurements", "r²SCAN": -2.76, "HSE06": -2.83, "PBEsol": -2.74}], "agreement": {"margin": 0.1, "all methods": {"on_each_member's_sign": {"agree": 3, "disagree": 0}, "on_each_pair's_order": {"agree": 3, "disagree": 0}}, "HSE06 against r²SCAN": {"on_each_member's_sign": {"agree": 3, "disagree": 0}, "on_each_pair's_order": {"agree": 3, "disagree": 0}, "mean_difference": -0.08, "mean_absolute_difference_as_percent_of_the_mean_size": 2.5, "mean_absolute_difference_in_changes_between_members_as_percent_of_their_mean_size": 6.4}, "PBEsol against r²SCAN": {"on_each_member's_sign": {"agree": 3, "disagree": 0}, "on_each_pair's_order": {"agree": 3, "disagree": 0}, "mean_difference": 0.0433, "mean_absolute_difference_as_percent_of_the_mean_size": 1.3, "mean_absolute_difference_in_changes_between_members_as_percent_of_their_mean_size": 4.5}}}, {"quantity": "C 1s binding energy from the clean face's vacuum level, in eV", "methods_and_checks": ["Plane-wave PAW DFT in VASP 6.6.1, as the difference of total energies with and without a core hole, corrected on a surface for the hole's periodic images. Each functional takes the same structure, which r²SCAN+rVV10 in our DFT code relaxed, mostly from a learned potential's proposal. Each element's binding energies are tied to one measured line, so the functionals' agreement on their size shows little, and it's their changes between members that test them. The runs have a frozen core, and on our test molecules r²SCAN's 2p shifts of Al, Si, P and S were on average 6 to 7% larger than all-electron PySCF's, by up to 0.6 eV, and some metals' were off by as large a share or more. A small shift whose initial- and final-state parts nearly cancel can be off by a larger one. A member with unlike atoms of an element gives the sort that its note names. Unless the quantity names an element, that atom can be of another element from one member to the next, as the one that binds comes first. Outside metals each face has its own zero, its vacuum level, so a change of binding energy between faces includes that of their potentials, and spectra wouldn't show it as it stands. Members can differ in their site and coverage, and their own records have the known errors."], "members": [{"member": "BMe3", "note": "1s of C in BMe3, bonded to 3 H and B; its sort is unchecked against measurements", "r²SCAN": 287.63, "HSE06": 287.59, "PBEsol": 287.68}, {"member": "GaMe3", "note": "1s of C in GaMe3, bonded to 3 H and Ga; its sort is unchecked against measurements", "r²SCAN": 287.33, "HSE06": 287.3, "PBEsol": 287.44}, {"member": "InMe3", "note": "1s of C in InMe3, bonded to 3 H and In; its sort is unchecked against measurements", "r²SCAN": 287.27, "HSE06": 287.25, "PBEsol": 287.39}], "agreement": {"margin": 0.1, "all methods": {"on_each_member's_sign": {"agree": 3, "disagree": 0}, "on_each_pair's_order": {"agree": 2, "disagree": 0, "too_close_to_tell": 1}}, "HSE06 against r²SCAN": {"on_each_member's_sign": {"agree": 3, "disagree": 0}, "on_each_pair's_order": {"agree": 2, "disagree": 0, "too_close_to_tell": 1}, "mean_difference": -0.03, "mean_absolute_difference_as_percent_of_the_mean_size": 0.0, "mean_absolute_difference_in_changes_between_members_as_percent_of_their_mean_size": 5.6}, "PBEsol against r²SCAN": {"on_each_member's_sign": {"agree": 3, "disagree": 0}, "on_each_pair's_order": {"agree": 2, "disagree": 0, "too_close_to_tell": 1}, "mean_difference": 0.0933, "mean_absolute_difference_as_percent_of_the_mean_size": 0.0, "mean_absolute_difference_in_changes_between_members_as_percent_of_their_mean_size": 19.4}}}, {"quantity": "shift from the substrate's own line, of a surface atom that the species has changed, in eV", "methods_and_checks": ["Plane-wave PAW DFT in VASP 6.6.1, as the difference of total energies with and without a core hole, corrected on a surface for the hole's periodic images. Each functional takes the same structure, which r²SCAN+rVV10 in our DFT code relaxed, mostly from a learned potential's proposal. Each element's binding energies are tied to one measured line, so the functionals' agreement on their size shows little, and it's their changes between members that test them. The runs have a frozen core, and on our test molecules r²SCAN's 2p shifts of Al, Si, P and S were on average 6 to 7% larger than all-electron PySCF's, by up to 0.6 eV, and some metals' were off by as large a share or more. A small shift whose initial- and final-state parts nearly cancel can be off by a larger one. A member with unlike atoms of an element gives the sort that its note names. Unless the quantity names an element, that atom can be of another element from one member to the next, as the one that binds comes first. Outside metals each face has its own zero, its vacuum level, so a change of binding energy between faces includes that of their potentials, and spectra wouldn't show it as it stands. Members can differ in their site and coverage, and their own records have the known errors."], "members": [{"member": "BMe3", "note": "2p3/2 of surface Si bonded to 3 Si, and to B of the species; its sort is unchecked against measurements", "r²SCAN": -0.45, "HSE06": -0.43, "PBEsol": -0.38}, {"member": "GaMe3", "note": "2p3/2 of surface Si bonded to 3 Si, and to Ga of the species; its sort is unchecked against measurements", "r²SCAN": -0.61, "HSE06": -0.6, "PBEsol": -0.51}, {"member": "InMe3", "note": "2p3/2 of surface Si bonded to 3 Si, and to In of the species; its sort is unchecked against measurements", "r²SCAN": -0.59, "HSE06": -0.57, "PBEsol": -0.5}], "agreement": {"margin": 0.1, "all methods": {"on_each_member's_sign": {"agree": 3, "disagree": 0}, "on_each_pair's_order": {"agree": 2, "disagree": 0, "too_close_to_tell": 1}}, "HSE06 against r²SCAN": {"on_each_member's_sign": {"agree": 3, "disagree": 0}, "on_each_pair's_order": {"agree": 2, "disagree": 0, "too_close_to_tell": 1}, "mean_difference": 0.0167, "mean_absolute_difference_as_percent_of_the_mean_size": 3.0, "mean_absolute_difference_in_changes_between_members_as_percent_of_their_mean_size": 6.3}, "PBEsol against r²SCAN": {"on_each_member's_sign": {"agree": 3, "disagree": 0}, "on_each_pair's_order": {"agree": 2, "disagree": 0, "too_close_to_tell": 1}, "mean_difference": 0.0867, "mean_absolute_difference_as_percent_of_the_mean_size": 15.8, "mean_absolute_difference_in_changes_between_members_as_percent_of_their_mean_size": 18.7}}}]}